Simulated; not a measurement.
{"formula": "Zr3SnN", "space_group": "Cmcm", "property": "plasma frequency and Fermi velocity", "method": {"name": "r²SCAN", "program": "The DFT code and BoltzTraP2 26.3.1", "known_error": "In our tests on 28 metals, its plasma frequencies missed the measured ones by 13% in the median and were mostly too high, most of all in the magnets Fe and FeSn, at 1.7 and 2.6 times the measured."}, "notes": ["BoltzTraP2 interpolated the bands from 551 irreducible k-points. The sums over the Fermi surface are at 300 K, without spin–orbit coupling. The plasma frequency is Drude's, unscreened. All electrons are taken to have one mean free path λ, which isn't calculated. Correlations that make electrons heavier are left out."], "structure": {"cell": {"a": 3.47, "b": 11.777, "c": 8.99}, "sites": [["Zr", "4c", 0, 0.0429, 0.25], ["Zr", "8f", 0, 0.378, 0.0411], ["Sn", "4c", 0, 0.7476, 0.25], ["N", "4a", 0, 0, 0]], "relaxed_in": "r²SCAN", "starting_structure": "a calculated one from the Alexandria database"}, "values": {"plasma_frequency_eV": 3.39, "rms_fermi_velocity_1e5_m_per_s": 4.54, "resistivity_times_mean_free_path_1e-16_ohm_m2": 20.1, "lowest_plasma_frequency_eV": 2.23, "highest_plasma_frequency_eV": 4.8, "resistivity_times_mean_free_path_along_best_axis_1e-16_ohm_m2": 10.4, "resistivity_times_mean_free_path_along_worst_axis_1e-16_ohm_m2": 42.5}, "ground_state": {"method": "r²SCAN", "program": "dft", "energy_above_hull_meV_per_atom": 0, "magnetic_order": "none"}, "notes_on_the_results": {"notes": ["The plasma frequency is 4.80 eV along a, 2.54 along c and 2.23 along b, with a root mean square of 3.39. On their own k-mesh, these sums have 0.39 states per eV and atom at the Fermi level.", "The resistivity times λ is 10.4 × 10⁻¹⁶ Ω m² along a, 34.0 along c and 42.5 along b, with a harmonic mean of 20.1."]}, "run_times": {"this_property": ["r²SCAN single point with band energies, 5 runs (10 atoms, 288 k-points): from 9 s (bands at 88 k-points) to 21 s (bands at 551 k-points) on 16 vCPUs (AMD EPYC), summing to 71 s.", "BoltzTraP2, band interpolation and Boltzmann transport, 3 runs (10 atoms, 8 bands): from 3 s (88 irreducible k-points) to 5 s (551 irreducible k-points) on 4 vCPUs (Intel Xeon), summing to 12 s.", "Together these used 20 vCPU-minutes."]}}